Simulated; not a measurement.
{"material": "amorphous SiO₂/largely crystalline HfO₂ with an oxide layer of 50% Dy and 50% Ge", "family": "dipole layers between amorphous silica and largely crystalline hafnia", "design": {"dopant": "Ge", "codopant": "Dy", "share": 50}, "added_cations_1e14_per_cm2": {"Dy": 3.63, "Ge": 3.63}, "method": "Learned potentials made this structure. NEP89 quenched the two films, and PET-MAD relaxed them, and then, with every mass set to 25 u, melted the middle of the stack at 5000 K, held it at 3200 K for 4.5 ps, cooled it to 1400 K in 9 ps and then to 100 K, and relaxed it. r²SCAN in our DFT code at 500 eV (PAW, Γ point, dipole correction) then relaxed it for up to 12 steps, towards 0.12 eV/Å. Atoms tagged 0 stayed where the potentials put them, and those tagged 2 moved as one body. The undoped stacks' and crystalline oxides' values were calculated beforehand in our DFT code, with the same PAW files. A threshold shift is the vacuum step of a blank, which is the same stack with a layer of HfO₂, less this stack's. The learned potential is poor for open 4f shells, so it melted Y in place of Dy, and only the DFT relaxation tells the two apart. There Dy is trivalent, with its 4f electrons held in the core, so their levels are left out of the gap.", "check_against_measurements": "This method missed its check: for six elements, differences between mean shifts were 0.32 V off, where 0.25 was allowed and predicting no change gives 0.44. That supports a large change's direction, and not its size. The other quantities are unchecked. Measured with Dy alone, in other stacks: about −0.25 V from a 1 nm cap, of which an unknown share reached the interface (Van Elshocht et al., Journal of Vacuum Science and Technology B 27, 209, 2009). No measured shift was compared for Ge.", "limits": "There is no silicon channel, gate metal or fixed charge, and the layer was put at the interface by hand. The potentials have no explicit long-range electrostatics. PET-MAD's energies favour large dipoles more than r²SCAN's do, so it probably exaggerates differences between layers. The slab's free faces can set its gap. The melt's height is fixed by an assumed volume for each oxide, which the added thickness mostly repeats.", "note": "This is one small glass. Its step scatters from glass to glass by 0.6 to 1.2 V, depending on the layer, so only the mean of many is a prediction. A state's shares are as our DFT code divides it among the atoms, and another division would give other shares.", "caution": "Some of these results are doubtful; see the notes after them.", "zero_of_the_shifts": "The blank only adds HfO₂ to HfO₂, which should shift nothing, yet its vacuum step lies 0.26 ± 0.05 V from that of the stack with no layer, for an unknown cause. So the zero of these shifts is unsure by about that much, and those from the blank were mostly more negative than the measured ones. This layer's mean shift is negative from the blank and positive from the stack with no layer, so the calculation doesn't show which way it moves a threshold.", "threshold_shift_of_all_cells_V": {"mean": -0.188, "standard_error": 0.068, "cells": 127, "mean_from_the_stack_with_no_layer": 0.074}, "r2SCAN": {"vacuum_step_hafnia_less_silica_eV": -2.463, "slab_gap_eV": 3.146, "highest_filled_state_shares": {"Si": 0.02, "O": 0.95, "Hf": 0.0, "Ge": 0.0, "Dy": 0.03}, "lowest_empty_state_shares": {"Si": 0.0, "O": 0.42, "Hf": 0.56, "Ge": 0.03, "Dy": 0.0}, "threshold_shift_V": 1.222, "largest_force_left_eV_per_angstrom": 0.213, "dopants": {"Dy": {"effective_coordination_number": 5.25, "oxygen_bond_angstrom": 2.258, "share_of_its_oxygens_on_Si": 0.61, "share_of_its_oxygens_on_Hf": 0.5}, "Ge": {"effective_coordination_number": 4.26, "oxygen_bond_angstrom": 1.797, "share_of_its_oxygens_on_Si": 0.06, "share_of_its_oxygens_on_Hf": 0.88}}, "Si_O_Si_bridges": 42, "oxygens_on_one_Si": 12, "O_O_bonds": 0}, "structure_from_the_learned_potentials": {"cell_angstrom": [10.5, 10.5, 29.0], "elements": "Si Si O O O O Si Si O Si Si Si O O Si O O O O O Si Si Si O Si Si O O Si Si O Si O O O O O Si Si O O O O O O O O O O O Si O Si O O O Si O O O Si O O O O O O O O Si Si O O O O O Hf Hf Hf O O O Hf O O O O O Hf O Hf O Hf O O O O Hf O O Hf O Hf Hf Hf O O Hf Hf O Hf O O O O O Hf O O O O O Hf Hf Hf O Hf O Hf O O O O O O Hf O O O O O Hf O Hf O O Ge Ge O O O Ge Dy Dy O O Dy O Ge O O O O Dy O O", "tags": "1110111010001000001010101001111100010000111001100100101001011110011001011121111112121222212121211222122211121122221211122121211222111122222211211111111111111111111111", "positions_angstrom": [[0.226, 0.312, 11.015], [8.174, 1.032, 9.163], [1.947, 5.703, 9.507], [2.651, 1.291, 7.158], [3.201, 9.236, 11.204], [5.76, 9.429, 11.324], [4.411, 9.503, 12.272], [8.625, 1.405, 6.048], [0.878, 6.124, 15.815], [2.862, 2.906, 7.088], [1.826, 6.92, 8.441], [10.411, 3.842, 5.998], [4.123, 4.898, 10.738], [6.499, 3.457, 7.321], [7.624, 4.631, 7.366], [4.256, 3.054, 6.167], [7.015, 5.874, 6.542], [8.949, 10.359, 5.626], [4.577, 8.313, 13.356], [7.37, 8.236, 5.5], [9.411, 2.196, 14.8], [3.783, 0.12, 7.195], [2.836, 4.407, 9.903], [3.461, 9.398, 6.164], [6.668, 8.109, 11.422], [7.291, 8.768, 8.706], [8.755, 1.414, 7.691], [7.518, 8.148, 12.811], [9.562, 4.37, 12.69], [7.787, 3.942, 10.251], [0.599, 1.606, 11.951], [4.661, 5.109, 14.883], [2.096, 7.242, 5.295], [6.136, 8.044, 7.816], [7.091, 1.838, 5.562], [2.6, 2.747, 13.508], [9.135, 4.276, 6.911], [0.604, 6.722, 5.782], [6.324, 7.329, 6.352], [3.176, 3.6, 8.546], [1.465, 8.97, 15.367], [10.498, 9.489, 11.901], [7.563, 2.398, 9.798], [7.843, 4.937, 8.929], [9.776, 2.42, 5.416], [7.633, 8.06, 10.115], [1.666, 8.304, 9.244], [1.421, 3.504, 6.581], [3.222, 7.095, 7.618], [9.145, 4.142, 11.128], [3.409, 7.758, 6.14], [8.639, 8.682, 7.747], [5.364, 5.259, 11.687], [4.869, 7.239, 5.631], [4.342, 0.403, 13.04], [10.0, 7.893, 5.517], [8.78, 8.806, 6.098], [1.472, 0.235, 9.951], [7.026, 10.352, 8.954], [6.58, 4.285, 11.28], [1.555, 2.864, 12.29], [5.059, 5.146, 13.296], [2.08, 3.369, 10.858], [5.224, 0.85, 6.971], [3.758, 9.966, 8.656], [0.67, 4.111, 12.927], [4.229, 3.64, 15.389], [0.204, 5.249, 5.162], [0.657, 6.54, 7.399], [2.574, 9.569, 9.754], [5.748, 2.313, 6.449], [9.367, 0.57, 10.143], [1.342, 9.482, 20.243], [6.794, 2.13, 20.065], [7.804, 2.494, 23.833], [10.348, 3.152, 15.827], [2.605, 7.598, 16.351], [5.633, 2.348, 18.419], [4.105, 7.429, 19.66], [4.259, 8.765, 16.131], [6.584, 3.536, 17.104], [2.554, 5.999, 23.827], [8.591, 9.293, 17.063], [10.245, 2.497, 23.776], [9.482, 1.927, 18.784], [7.806, 5.993, 23.828], [2.547, 9.498, 23.83], [10.199, 7.75, 21.819], [8.95, 7.746, 23.406], [4.114, 9.54, 19.128], [6.363, 9.494, 22.306], [9.086, 9.301, 19.28], [8.951, 0.743, 23.408], [0.68, 6.015, 20.179], [7.476, 4.241, 22.016], [6.158, 6.591, 19.964], [4.848, 1.027, 17.065], [3.697, 0.746, 23.406], [4.949, 0.744, 21.821], [7.478, 0.742, 22.02], [8.628, 3.443, 17.184], [4.95, 7.744, 21.819], [3.697, 7.747, 23.403], [3.7, 4.246, 23.408], [8.22, 0.644, 19.804], [6.75, 9.429, 20.256], [8.954, 7.931, 15.316], [1.114, 5.999, 22.3], [5.47, 9.68, 17.401], [3.245, 5.864, 20.295], [6.364, 5.993, 22.305], [7.477, 7.746, 22.018], [4.949, 4.245, 21.823], [10.201, 0.746, 21.82], [8.859, 6.829, 19.888], [10.246, 5.998, 23.773], [9.44, 4.916, 19.964], [9.915, 7.65, 17.6], [1.393, 2.692, 20.232], [2.227, 7.75, 22.012], [2.229, 0.749, 22.014], [2.085, 7.702, 18.308], [6.363, 2.492, 22.306], [6.222, 5.531, 17.821], [1.111, 9.499, 22.301], [3.963, 2.092, 19.663], [2.777, 0.428, 19.752], [10.241, 9.499, 23.775], [1.114, 2.498, 22.303], [2.552, 2.498, 23.832], [4.562, 6.803, 17.882], [8.531, 5.362, 16.477], [10.298, 4.144, 18.353], [7.789, 4.608, 18.923], [4.988, 9.494, 23.773], [8.951, 4.243, 23.403], [4.994, 2.494, 23.78], [4.996, 5.998, 23.779], [7.799, 9.495, 23.838], [2.228, 4.248, 22.016], [4.875, 4.253, 18.707], [3.109, 3.994, 19.697], [10.2, 4.244, 21.818], [0.306, 7.889, 19.436], [7.064, 7.93, 17.944], [7.244, 0.349, 18.098], [9.744, 6.573, 16.195], [0.862, 0.128, 15.608], [2.17, 3.615, 17.908], [8.195, 1.977, 15.826], [2.124, 1.295, 15.716], [7.468, 7.89, 19.704], [9.653, 8.005, 13.135], [4.027, 1.499, 14.78], [5.868, 5.87, 15.703], [10.22, 0.836, 14.396], [6.161, 7.901, 14.636], [6.871, 9.515, 15.91], [0.769, 2.534, 18.539], [3.291, 5.967, 15.226], [8.909, 3.135, 13.564], [1.605, 0.969, 18.322], [10.145, 10.414, 16.842], [1.876, 3.995, 15.422], [5.792, 6.763, 11.365], [9.337, 5.879, 13.166]]}, "structure_after_r2SCAN": {"cell_angstrom": [10.5, 10.5, 29.0], "elements": "Si Si O O O O Si Si O Si Si Si O O Si O O O O O Si Si Si O Si Si O O Si Si O Si O O O O O Si Si O O O O O O O O O O O Si O Si O O O Si O O O Si O O O O O O O O Si Si O O O O O Hf Hf Hf O O O Hf O O O O O Hf O Hf O Hf O O O O Hf O O Hf O Hf Hf Hf O O Hf Hf O Hf O O O O O Hf O O O O O Hf Hf Hf O Hf O Hf O O O O O O Hf O O O O O Hf O Hf O O Ge Ge O O O Ge Dy Dy O O Dy O Ge O O O O Dy O O", "tags": "1110111010001000001010101001111100010000111001100100101001011110011001011121111112121222212121211222122211121122221211122121211222111122222211211111111111111111111111", "positions_angstrom": [[0.204, 0.238, 10.967], [8.188, 1.005, 9.146], [1.91, 5.728, 9.519], [2.651, 1.291, 7.158], [3.171, 9.006, 11.114], [5.688, 9.314, 11.24], [4.339, 9.362, 12.199], [8.625, 1.405, 6.048], [0.406, 5.924, 15.687], [2.862, 2.906, 7.088], [1.826, 6.92, 8.441], [10.411, 3.842, 5.998], [4.031, 4.891, 10.724], [6.499, 3.457, 7.321], [7.624, 4.631, 7.366], [4.256, 3.054, 6.167], [7.015, 5.874, 6.542], [8.949, 10.359, 5.626], [4.544, 8.211, 13.313], [7.37, 8.236, 5.5], [8.937, 1.98, 14.637], [3.783, 0.12, 7.195], [2.752, 4.403, 9.878], [3.461, 9.398, 6.164], [6.682, 8.065, 11.359], [7.291, 8.768, 8.706], [8.755, 1.414, 7.691], [7.58, 8.204, 12.69], [9.362, 4.359, 12.721], [7.742, 3.93, 10.228], [0.382, 1.591, 11.88], [4.198, 4.956, 14.749], [2.096, 7.242, 5.295], [6.136, 8.044, 7.816], [7.091, 1.838, 5.562], [2.396, 2.652, 13.368], [9.135, 4.276, 6.911], [0.604, 6.722, 5.782], [6.324, 7.329, 6.352], [3.176, 3.6, 8.546], [0.702, 8.622, 14.919], [10.546, 9.406, 11.842], [7.628, 2.371, 9.815], [7.843, 4.937, 8.929], [9.776, 2.42, 5.416], [7.622, 7.979, 10.058], [1.602, 8.347, 9.14], [1.421, 3.504, 6.581], [3.222, 7.095, 7.618], [9.054, 4.242, 11.136], [3.409, 7.758, 6.14], [8.639, 8.682, 7.747], [5.289, 5.167, 11.659], [4.869, 7.239, 5.631], [4.152, 0.292, 12.877], [10.0, 7.893, 5.517], [8.78, 8.806, 6.098], [1.533, 0.249, 10.009], [7.026, 10.352, 8.954], [6.471, 4.17, 11.221], [1.34, 2.837, 12.191], [4.878, 5.033, 13.253], [1.874, 3.432, 10.801], [5.224, 0.85, 6.971], [3.758, 9.966, 8.656], [0.463, 4.034, 12.97], [3.744, 3.508, 15.29], [0.204, 5.249, 5.162], [0.657, 6.54, 7.399], [2.563, 9.534, 9.719], [5.748, 2.313, 6.449], [9.373, 0.428, 10.058], [0.646, 9.386, 19.948], [6.075, 1.981, 19.715], [7.061, 2.393, 23.522], [9.922, 2.726, 15.803], [2.041, 7.409, 16.118], [4.846, 2.254, 18.157], [3.236, 7.405, 19.38], [3.288, 8.936, 15.909], [5.916, 3.377, 16.93], [1.811, 5.898, 23.515], [7.955, 9.038, 16.842], [9.502, 2.396, 23.464], [8.762, 1.827, 18.443], [7.063, 5.892, 23.517], [1.804, 9.397, 23.519], [9.456, 7.649, 21.508], [8.207, 7.645, 23.094], [3.405, 9.486, 18.907], [5.62, 9.393, 21.994], [8.483, 9.173, 18.997], [8.208, 0.642, 23.096], [-0.015, 5.885, 19.889], [6.734, 4.14, 21.705], [5.396, 6.424, 19.733], [4.27, 0.837, 16.857], [2.954, 0.644, 23.095], [4.206, 0.643, 21.51], [6.736, 0.641, 21.708], [7.932, 3.305, 16.888], [4.207, 7.642, 21.508], [2.954, 7.646, 23.092], [2.957, 4.145, 23.096], [7.524, 0.487, 19.427], [6.069, 9.282, 19.95], [8.416, 7.738, 15.135], [0.371, 5.898, 21.988], [4.765, 9.398, 17.088], [2.533, 5.766, 20.02], [5.621, 5.892, 21.993], [6.735, 7.644, 21.706], [4.206, 4.143, 21.511], [9.458, 0.644, 21.509], [8.142, 6.693, 19.721], [9.503, 5.897, 23.462], [8.77, 4.792, 19.64], [9.224, 7.304, 17.405], [0.6, 2.604, 19.881], [1.484, 7.648, 21.7], [1.486, 0.647, 21.703], [1.416, 7.598, 18.092], [5.62, 2.39, 21.995], [5.482, 5.425, 17.68], [0.368, 9.398, 21.989], [3.197, 2.034, 19.44], [2.028, 0.352, 19.43], [9.499, 9.398, 23.464], [0.371, 2.396, 21.991], [1.809, 2.397, 23.52], [3.869, 6.934, 17.572], [8.053, 5.069, 15.952], [9.604, 4.062, 18.024], [7.125, 4.596, 18.584], [4.245, 9.393, 23.462], [8.208, 4.141, 23.092], [4.251, 2.393, 23.468], [4.253, 5.897, 23.468], [7.056, 9.393, 23.527], [1.485, 4.146, 21.705], [4.073, 4.188, 18.401], [2.316, 3.908, 19.417], [9.457, 4.142, 21.506], [-0.416, 7.774, 19.172], [6.422, 7.671, 17.735], [6.666, 0.066, 17.736], [9.23, 6.327, 15.902], [0.28, -0.162, 15.316], [1.504, 3.518, 17.578], [7.59, 1.87, 15.501], [1.6, 0.922, 15.325], [6.715, 7.683, 19.496], [9.692, 8.015, 13.164], [3.583, 1.268, 14.618], [5.328, 5.731, 15.651], [9.59, 0.565, 14.156], [6.203, 7.408, 14.296], [6.188, 9.104, 15.672], [0.051, 2.44, 18.093], [2.815, 5.827, 14.969], [8.661, 3.092, 13.474], [0.924, 0.89, 17.956], [9.586, 10.068, 16.568], [1.427, 3.838, 15.233], [5.878, 6.657, 11.506], [9.151, 5.834, 13.306]]}, "notes_on_the_results": {"known_limit": "Where our DFT code holds a lanthanide's 4f shell in the core, it uses pslibrary's PAW files with an added f projector. That projector was set by agreement with VASP, so a repeat in VASP isn't wholly independent. "}, "run_times": ["melt and quench of 2 cells with the learned potential PET-MAD, 64 runs (166 atoms): 1,964 to 5,375 s each on 4 vCPUs (AMD EPYC, Intel Xeon).", "r²SCAN relaxation in our DFT code, 128 runs (166 atoms): 105 to 1,311 s each on 16 vCPUs (AMD EPYC, Intel Xeon).", "HSE06 single point in our DFT code, 4 runs (166 atoms): 472 to 553 s each on 16 vCPUs (AMD EPYC)."]}